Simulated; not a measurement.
{"formula": "Co2SbTe2", "space_group": "P6_3/mmc", "property": "band gap", "method": {"name": "HSE06, without phonons or spin–orbit coupling", "program": "dft", "known_error": "In our tests HSE06 closed several narrow gaps, of up to 0.3 eV, and an optical one of 0.75 eV. A zero can also be false where the real crystal has a lower symmetry."}, "notes": ["The calculation keeps the crystal's symmetry, so it could miss a gap that needs orbitals or charges to order, or atoms to pair.", "The remaining notes are on the crystal's structure and ground state.", "r²SCAN puts the magnetic metals Cr, Fe and Co too low in energy beside many of their compounds, so this crystal's energy above the hull may be too high."], "structure": {"cell": {"a": 3.796, "c": 16.189}, "sites": [["Co", "4e", 0, 0, 0.1695], ["Sb", "2c", "1/3", "2/3", 0.25], ["Te", "4f", "1/3", "2/3", 0.5897]], "relaxed_in": "r²SCAN+rVV10", "starting_structure": "a calculated one, made by putting other elements into a structure from the Materials Project or the Crystallography Open Database and relaxing it with the learned potential PET-OMat"}, "values": {"band_gap_eV": 0.0, "band_gap_with_spin_orbit_eV": null}, "ground_state": {"method": "r²SCAN+rVV10", "program": "dft", "energy_above_hull_meV_per_atom": 69, "band_gap_eV": 0.0, "band_gap_with_spin_orbit_eV": 0.0, "magnetic_order": "none"}, "notes_on_the_results": {"notes": ["HSE06 with spin–orbit coupling wasn't run, since so plain a metal would have no gap with it either."]}, "run_times": {"this_property": ["HSE06 single point with band energies (10 atoms, 98 k-points, bands at 8 k-points): 34 s on 16 vCPUs (AMD EPYC).", "HSE06 single point (10 atoms, 98 k-points): 20 s on 16 vCPUs (AMD EPYC).", "Together these used 14 vCPU-minutes."]}}